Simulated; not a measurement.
{"formula": "Na2GeS3", "space_group": "P2_1/c", "property": "band gap", "method": {"name": "HSE06, without phonons or spin–orbit coupling, but for the values that name the coupling", "program": "dft", "known_error": "In our tests on 150 semiconductors to which it gave 1 to 4 eV, HSE06 missed the measured gap by 0.3 eV on average, and was up to about 1 eV too narrow in ionic ones."}, "caution": "The crystal's structure or ground state is in some doubt; see the notes after the results.", "structure": {"cell": {"a": 6.878, "b": 15.345, "c": 5.821, "beta": 113.61}, "sites": [["Na", "4e", 0.0499, 0.1671, 0.0155], ["Na", "4e", 0.2804, 0.5312, 0.1645], ["Ge", "4e", 0.4503, 0.1708, 0.6468], ["S", "4e", 0.115, 0.1435, 0.5485], ["S", "4e", 0.326, 0.5671, 0.6717], ["S", "4e", 0.4805, 0.6925, 0.1996]], "relaxed_in": "r²SCAN", "starting_structure": "a calculated one from the Materials Project"}, "values": {"band_gap_eV": 3.65, "gap_type": "direct", "valence_top_at": "Γ", "conduction_bottom_at": "Γ", "least_direct_gap_eV": 3.65, "band_gap_with_spin_orbit_eV": 3.65}, "ground_state": {"method": "r²SCAN", "program": "dft", "energy_above_hull_meV_per_atom": 0, "band_gap_eV": 3.05, "magnetic_order": "none"}, "notes_on_the_results": {"notes": ["Spin–orbit coupling doesn't change the gap in r²SCAN on this structure, and so is taken not to change HSE06's.", "The remaining notes are on the crystal's structure and ground state.", "Learned potentials relaxed some other structures of this formula and put them higher, and DFT didn't calculate them, so one may still be lower."]}, "run_times": {"this_property": ["HSE06 single point with band energies (24 atoms, 10 k-points, bands at 10 k-points): 49 s on 16 vCPUs (AMD EPYC).", "r²SCAN+SOC single point with band energies (24 atoms, 20 k-points, with a search for the band edges over many further k-points): 26 s on 16 vCPUs (AMD EPYC).", "Together these used 20 vCPU-minutes.", "Of these, the runs added for a study of the band edges with spin–orbit coupling (methods run: r²SCAN+SOC) used 6.9 vCPU-minutes.", "A calculation may also rest on runs that weren't added for it."]}}